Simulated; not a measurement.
{"material": "amorphous Y₀.₆Al₀.₄O₁.₅ on InGaAs₂", "family": "amorphous insulators on silicon, germanium and other cubic channels", "design": {"channel": "InGaAs2", "host": "Y", "guest": "Al", "share": 0.4, "nitrogen": 0}, "what": "one cell of amorphous Y₀.₆Al₀.₄O₁.₅", "formula": "Al17Y25O63", "method": "Quenched from the melt with the learned potential PET-MAD, which also gave the vibrations, and relaxed with its cell in r²SCAN (our DFT code). The gap with vibrations is from one snapshot, so its difference from the gap at rest is noisy. A gap is at Γ. It passes over one filled level for every 20 anions, and up to as many empty ones that are spread over fewer than ten atoms. The optical permittivity is from r²SCAN in VASP.", "check_against_measurements": {"summary": "This method failed its check, against internal photoemission from one group on 12 channels and photoemission from seven groups on silicon. Between channels, a change in the insulator's conduction edge over the channel's valence edge was 0.68 eV off (root mean square), where 0.5 was allowed and predicting no change gives 0.70. A change of insulator was 0.69 eV off for electrons, against 0.64, and 0.87 for holes, against 0.92. Without silica, both were about twice as far off as predicting no change. Against internal photoemission, the conduction edges of insulators other than silica lay 0.5 eV too low on silicon, on average, and 0.5 eV too high on germanium. Barriers for holes were 0.7 eV too high on average, and Al₂O₃'s and HfO₂'s on silicon 0.9 to 2.3 eV too high. Nine of the alloy channels weren't compared, SiGe among them. The channel's gap, which the barrier for electrons subtracts, is unchecked, as are the density, the permittivity and the bonds.", "properties": {}}, "caveats": ["By our own rule, a cell is partly crystallised if its cations' strongest Bragg peak is over half a perfect crystal's. Glassy ones have 0.15 to 0.4 of it, and some lie between.", "The hybrid's gaps of these glasses can miss those of real films by about 2 eV either way. Silica's is 9.9 eV against a measured 8.9 (Afanas'ev and Stesmans, 2000)."], "quench_ps": 13.8, "partly_crystallised": false, "density_g_cm3": 4.363, "optical_permittivity_zz": 3.418, "gap_ev": {"r2scan": 4.42, "hse06": 5.411, "dielectric_dependent_pbe0": 6.541, "dielectric_dependent_pbe0_with_vibrations": 6.317}, "cations": {"Al": {"anions_around": 4.294, "median_bond_angstrom": 1.785}, "Y": {"anions_around": 6.64, "median_bond_angstrom": 2.325}}, "largest_force_left_ev_angstrom": 0.025, "structure_from_learned_potential": {"lattice_angstrom": [[11.232, 0.0, 0.0], [0.0, 11.232, 0.0], [0.0, 0.0, 11.232]], "sites_fractional": [["Al", 0.238, 0.345, 0.0638], ["O", 0.5369, 0.6683, 0.3804], ["O", 0.0002, 0.7673, 0.4002], ["Al", 0.3686, 0.9613, 0.5613], ["Y", 0.6804, 0.009, 0.1469], ["O", 0.5847, 0.6435, 0.7202], ["O", 0.1661, 0.1028, 0.3568], ["Y", 0.6655, 0.6364, 0.2238], ["O", 0.9083, 0.3475, 0.1515], ["O", 0.5905, 0.3674, 0.9414], ["O", 0.3853, 0.1054, 0.514], ["O", 0.3136, 0.9016, 0.6928], ["O", 0.8989, 0.0772, 0.408], ["O", 0.2716, 0.6242, 0.3461], ["Y", 0.4817, 0.4277, 0.0877], ["Al", 0.3115, 0.6037, 0.1978], ["Y", 0.4846, 0.2085, 0.877], ["O", 0.4836, 0.2902, 0.3603], ["Al", 0.9282, 0.6251, 0.41], ["Y", 0.0227, 0.7452, 0.1797], ["O", 0.1482, 0.2844, 0.9477], ["Al", 0.63, 0.3013, 0.3024], ["Y", 0.1493, 0.9142, 0.789], ["Y", 0.9544, 0.418, 0.5796], ["O", 0.0845, 0.2842, 0.6606], ["O", 0.1634, 0.2959, 0.1965], ["O", 0.8648, 0.2137, 0.8532], ["Y", 0.3321, 0.2029, 0.2799], ["O", 0.3747, 0.2596, 0.069], ["O", 0.2764, 0.6027, 0.6214], ["O", 0.6303, 0.6498, 0.9924], ["O", 0.6603, 0.9579, 0.3331], ["Al", 0.7819, 0.1464, 0.4885], ["Al", 0.7731, 0.2606, 0.7338], ["O", 0.7841, 0.6769, 0.3618], ["Y", 0.6888, 0.5176, 0.8354], ["O", 0.0085, 0.3083, 0.4152], ["O", 0.577, 0.8223, 0.1635], ["O", 0.6173, 0.4481, 0.2376], ["Y", 0.9942, 0.1878, 0.2317], ["Al", 0.2309, 0.9662, 0.3239], ["O", 0.5545, 0.4549, 0.5393], ["Al", 0.6944, 0.9697, 0.8672], ["Y", 0.885, 0.7671, 0.6845], ["Y", 0.6543, 0.626, 0.5359], ["Y", 0.7616, 0.2695, 0.0335], ["O", 0.8366, 0.9719, 0.7962], ["Al", 0.921, 0.5011, 0.1046], ["O", 0.2725, 0.0359, 0.9204], ["O", 0.3623, 0.9995, 0.239], ["Y", 0.4283, 0.487, 0.4037], ["Y", 0.1775, 0.72, 0.483], ["Al", 0.5128, 0.7402, 0.0485], ["Y", 0.4954, 0.8623, 0.3443], ["O", 0.327, 0.4469, 0.2222], ["O", 0.8549, 0.6012, 0.563], ["O", 0.0584, 0.5502, 0.4788], ["O", 0.6595, 0.0756, 0.5542], ["O", 0.5956, 0.9148, 0.7605], ["O", 0.8477, 0.1118, 0.1122], ["O", 0.0808, 0.7548, 0.6722], ["O", 0.0311, 0.0043, 0.6508], ["O", 0.8436, 0.6499, 0.1011], ["O", 0.6245, 0.2326, 0.7352], ["O", 0.984, 0.5602, 0.2574], ["O", 0.7473, 0.8766, 0.9867], ["O", 0.502, 0.8733, 0.5482], ["O", 0.0805, 0.8449, 0.9822], ["Y", 0.9398, 0.9747, 0.0122], ["O", 0.7501, 0.835, 0.5639], ["O", 0.419, 0.8141, 0.9558], ["Y", 0.4455, 0.7723, 0.7645], ["Y", 0.2569, 0.899, 0.0643], ["O", 0.8168, 0.4096, 0.724], ["O", 0.216, 0.6828, 0.1059], ["Y", 0.2504, 0.3888, 0.6547], ["O", 0.2952, 0.4768, 0.9938], ["O", 0.0447, 0.0704, 0.8648], ["O", 0.7184, 0.2726, 0.427], ["O", 0.6334, 0.0866, 0.9527], ["O", 0.2315, 0.6836, 0.8541], ["O", 0.8206, 0.679, 0.8387], ["O", 0.0536, 0.526, 0.0114], ["Al", 0.1635, 0.6329, 0.7258], ["Y", 0.5206, 0.2433, 0.5641], ["O", 0.864, 0.1846, 0.6249], ["O", 0.2881, 0.8855, 0.446], ["Y", 0.9933, 0.3862, 0.8705], ["O", 0.6356, 0.2095, 0.1769], ["Al", 0.1929, 0.5953, 0.9775], ["O", 0.8867, 0.8859, 0.1894], ["Al", 0.154, 0.1297, 0.9596], ["Al", 0.7738, 0.7212, 0.9796], ["Y", 0.0647, 0.1473, 0.5191], ["Al", 0.6353, 0.9332, 0.6071], ["O", 0.8309, 0.4504, 0.9686], ["O", 0.1612, 0.8653, 0.236], ["O", 0.1009, 0.0744, 0.0963], ["O", 0.4543, 0.6259, 0.1402], ["Al", 0.9348, 0.0891, 0.7516], ["O", 0.3904, 0.2804, 0.7235], ["O", 0.0834, 0.5013, 0.7416], ["Y", 0.8378, 0.8874, 0.3777], ["Y", 0.1353, 0.4379, 0.3355], ["O", 0.275, 0.3709, 0.4643]]}, "structure_after_r2scan": {"lattice_angstrom": [[10.915, 0.062, 0.274], [0.062, 11.254, 0.378], [0.274, 0.378, 11.45]], "sites_fractional": [["Al", 0.2318, 0.35, 0.0573], ["O", 0.5172, 0.6627, 0.3878], ["O", 0.9903, 0.7564, 0.3941], ["Al", 0.3582, 0.9491, 0.568], ["Y", 0.6888, 0.983, 0.1386], ["O", 0.5813, 0.6418, 0.719], ["O", 0.1797, 0.1079, 0.3425], ["Y", 0.6623, 0.6379, 0.2293], ["O", 0.8981, 0.3462, 0.1594], ["O", 0.5905, 0.3661, 0.9387], ["O", 0.3504, 0.1015, 0.5455], ["O", 0.3085, 0.8882, 0.7047], ["O", 0.894, 0.0744, 0.3996], ["O", 0.2567, 0.6041, 0.3256], ["Y", 0.4986, 0.4173, 0.0995], ["Al", 0.3057, 0.5807, 0.1775], ["Y", 0.4758, 0.1987, 0.8904], ["O", 0.4813, 0.2718, 0.3813], ["Al", 0.9153, 0.6143, 0.4015], ["Y", 0.0171, 0.7503, 0.178], ["O", 0.1605, 0.3015, 0.934], ["Al", 0.6291, 0.3041, 0.315], ["Y", 0.1261, 0.9059, 0.7754], ["Y", 0.9404, 0.3959, 0.5745], ["O", 0.0707, 0.2774, 0.6838], ["O", 0.1553, 0.3034, 0.1897], ["O", 0.8717, 0.2251, 0.8635], ["Y", 0.3522, 0.2037, 0.2563], ["O", 0.373, 0.2665, 0.064], ["O", 0.2723, 0.5963, 0.603], ["O", 0.6283, 0.6608, 0.9788], ["O", 0.6539, 0.9514, 0.3258], ["Al", 0.7954, 0.154, 0.4927], ["Al", 0.7664, 0.2572, 0.7493], ["O", 0.7697, 0.6795, 0.3645], ["Y", 0.6839, 0.52, 0.8425], ["O", 0.0175, 0.2928, 0.4244], ["O", 0.5716, 0.8143, 0.1632], ["O", 0.6073, 0.4557, 0.2635], ["Y", 0.9917, 0.183, 0.2402], ["Al", 0.2347, 0.9661, 0.3198], ["O", 0.5367, 0.4391, 0.5469], ["Al", 0.7114, 0.9816, 0.86], ["Y", 0.8839, 0.7194, 0.6579], ["Y", 0.6311, 0.6079, 0.537], ["Y", 0.7599, 0.2696, 0.0398], ["O", 0.8635, 0.0072, 0.802], ["Al", 0.9155, 0.4999, 0.1066], ["O", 0.3151, 0.0673, 0.9343], ["O", 0.3739, 0.9972, 0.2358], ["Y", 0.4193, 0.4767, 0.403], ["Y", 0.1734, 0.7065, 0.4604], ["Al", 0.5095, 0.7382, 0.0517], ["Y", 0.4907, 0.8562, 0.3481], ["O", 0.3402, 0.4234, 0.2374], ["O", 0.8343, 0.5749, 0.5499], ["O", 0.0474, 0.5398, 0.4721], ["O", 0.6611, 0.0792, 0.5483], ["O", 0.6124, 0.9193, 0.7623], ["O", 0.8449, 0.1132, 0.1202], ["O", 0.0798, 0.7575, 0.6556], ["O", 0.0629, 0.0348, 0.6394], ["O", 0.8407, 0.6515, 0.0975], ["O", 0.6193, 0.2115, 0.7434], ["O", 0.9725, 0.5554, 0.2557], ["O", 0.7617, 0.8764, 0.9756], ["O", 0.5045, 0.8774, 0.5548], ["O", 0.0832, 0.8558, 0.9785], ["Y", 0.9468, 0.0002, 0.9984], ["O", 0.7614, 0.8377, 0.5653], ["O", 0.4121, 0.8156, 0.9627], ["Y", 0.4577, 0.7824, 0.7791], ["Y", 0.2575, 0.9134, 0.062], ["O", 0.8062, 0.4096, 0.7333], ["O", 0.2093, 0.6878, 0.1027], ["Y", 0.2442, 0.3937, 0.6696], ["O", 0.2941, 0.4951, 0.0288], ["O", 0.0764, 0.0834, 0.8528], ["O", 0.7358, 0.2818, 0.4213], ["O", 0.6395, 0.0812, 0.9601], ["O", 0.2313, 0.6737, 0.8417], ["O", 0.8319, 0.6743, 0.8335], ["O", 0.0507, 0.5255, 0.0078], ["Al", 0.167, 0.6367, 0.7139], ["Y", 0.5092, 0.2337, 0.5802], ["O", 0.8573, 0.2004, 0.6288], ["O", 0.2876, 0.8833, 0.4476], ["Y", 0.9856, 0.3968, 0.8692], ["O", 0.6064, 0.2458, 0.1764], ["Al", 0.1868, 0.6074, 0.9787], ["O", 0.8765, 0.8874, 0.184], ["Al", 0.176, 0.1444, 0.9466], ["Al", 0.7807, 0.7215, 0.9691], ["Y", 0.152, 0.1694, 0.522], ["Al", 0.6422, 0.935, 0.6066], ["O", 0.8229, 0.4558, 0.9777], ["O", 0.1616, 0.8677, 0.2404], ["O", 0.1097, 0.0822, 0.0822], ["O", 0.4588, 0.6152, 0.1418], ["Al", 0.9716, 0.1278, 0.7374], ["O", 0.3807, 0.2767, 0.7343], ["O", 0.0738, 0.5109, 0.7328], ["Y", 0.8357, 0.8933, 0.378], ["Y", 0.1297, 0.4299, 0.3343], ["O", 0.2576, 0.3566, 0.4866]]}, "run_times": ["r²SCAN and HSE06 on the channel's crystal in our DFT code (8 atoms): 279 s on 16 vCPUs (AMD EPYC).", "melt, quench and vibrations of the glass with PET-MAD, 6 runs (105 atoms): 1,989 to 2,184 s each on 4 vCPUs (AMD EPYC).", "r²SCAN relaxation of the glass in our DFT code, 6 runs (105 atoms): 94 to 702 s each on 16 vCPUs (AMD EPYC, Intel Xeon).", "levels of the glass in our DFT code, once with HSE06 and twice with dielectric-dependent PBE0, 6 runs (105 atoms): 182 to 399 s each on 16 vCPUs (AMD EPYC, Intel Xeon).", "melt and quench of the insulator on the channel with PET-MAD, 10 runs (250 atoms): 580 to 1,477 s each on 16 vCPUs (AMD EPYC, Intel Xeon).", "r²SCAN relaxation of the stack in our DFT code, 10 runs (250 atoms): 244 to 751 s each on 16 vCPUs (AMD EPYC, Intel Xeon)."]}